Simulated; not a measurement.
{"formula": "Li2MnSnCl8", "space_group": "P2/m", "property": "refractive index and optical absorption", "method": {"name": "r²SCAN+U+rVV10 by independent particles, moved to HSE06's gap, without excitons, local fields, phonons or spin–orbit coupling", "program": "dft", "known_error": "We have no test on magnets, and in our tests on 54 other crystals with direct gaps over 1.2 eV, it missed the refractive index measured below the gap by 3% on average."}, "notes": ["In a magnet one shift for all transitions is crude, and those within an ion's own shell, which colour many such crystals, are missing.", "The onsets share the error of HSE06's gap. We have no test on such magnets, and in our tests on 44 magnetic insulators of 3d metals HSE06 missed the measured gap by 0.7 eV on average.", "The remaining notes are on the crystal's structure and ground state.", "In our tests on five chlorides and bromides, the gap in r²SCAN with a U was up to 1.5 eV too narrow.", "r²SCAN+U+rVV10 can choose the wrong magnetic order, or give one to a crystal that really has none."], "caution": "The crystal's structure or ground state is in some doubt; see the notes after the results.", "structure": {"cell": {"a": 5.835, "b": 7.503, "c": 6.104, "beta": 94.75}, "sites": [["Li", "2i", 0, 0.2315, 0], ["Mn", "1g", 0.5, 0, 0.5], ["Sn", "1h", 0.5, 0.5, 0.5], ["Cl", "2m", 0.228, 0, 0.1776], ["Cl", "2n", 0.2324, 0.5, 0.1711], ["Cl", "4o", 0.2758, 0.2632, 0.662]], "relaxed_in": "r²SCAN+U+rVV10 (U = 1.7 eV on Mn)", "starting_structure": "a calculated one from the Alexandria database"}, "values": {"refractive_index_at_long_wavelengths": 1.84, "electronic_permittivity": 3.37, "refractive_index_at_589_nm": 1.88, "refractive_index_at_589_nm_by_polarisation": {"at 41° from a": 1.86, "along b": 1.88, "at 45° from c": 1.9}, "birefringence_at_long_wavelengths": 0.037, "birefringence_at_589_nm": 0.04, "abbe_number": null, "onset_of_direct_absorption_at_1_per_μm_eV": 3.56, "onset_above_band_gap_eV": 0.88, "onset_of_direct_absorption_at_10_per_μm_eV": 4.08, "direct_absorption_at_589_nm_per_μm": 0, "efficiency_of_an_ideal_solar_cell_0.5_μm_thick_by_direct_absorption_percent": 1.7}, "ground_state": {"method": "r²SCAN+U+rVV10", "program": "dft", "energy_above_hull_meV_per_atom": 49, "magnetic_order": "antiferromagnetic"}, "notes_on_the_results": {"notes": ["Every transition is moved up by 0.79 eV, which makes the least direct gap 2.73 eV, as in HSE06. The band gap in HSE06 is 2.68 eV, and without phonons nothing is absorbed between the two.", "The transition across r²SCAN+U+rVV10's least direct gap is forbidden or nearly so: its Kane energy 2|p|²/m is under 0.01 eV. No transition at that point up to 3.0 eV higher has a mean Kane energy of 1 eV.", "Direct absorption that is under 1 per μm, but can still matter in a thick piece, begins at the least direct gap of 2.73 eV.", "Some polarisation reaches 1 per μm at 3.54 eV, and at 3.69 eV all of them do, a spread of 0.16 eV. The first polarisation lies along a and the last along b, 90° apart.", "Up to 10 eV, the mean ε₂, smoothed by 0.1 eV, has peaks of 0.98 at 4.2 eV, 0.92 at 5.7 eV, 3.5 at 7.8 eV and 4.8 at 9.5 eV.", "The mean index rises by 0.0355 from 656 to 486 nm, for an Abbe number of 24.8, which doesn't count, since the crystal absorbs at or near those wavelengths.", "Sunlight (AM1.5G) offers 4.2 mA/cm² above the band gap of 2.68 eV, of which a film 500 nm thick on a mirror, with no reflection at its front, absorbs 0.8 by direct transitions. With only the radiative loss of a perfect absorber with that gap, a film's efficiency would be 1.7%.", "The remaining notes are on the crystal's structure and ground state.", "The crystal's strongest bonds, judged by their lengths, formed layers before its relaxation, and now form a three-dimensional network."]}, "run_times": {"this_property": ["HSE06 single point with band energies (24 atoms, 16 k-points, bands at 4 k-points, spin-polarised): 1.9 min on 32 vCPUs (Intel Xeon).", "r²SCAN+U+rVV10 single point with independent-particle optics (24 atoms, 80 k-points, 20-point k-mesh for the optics, 201 bands, k·p interpolation between the k-points, spin-polarised): 1.9 min on 16 vCPUs (Intel Xeon).", "r²SCAN+U+rVV10 single point with independent-particle optics (24 atoms, 80 k-points, 1 k-point for the optics, 50 empty bands, spin-polarised): 75 s on 16 vCPUs (Intel Xeon).", "Together these used 1.8 vCPU-hours."]}}